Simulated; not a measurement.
{"formula": "Ni5(SeO3)4Br2", "space_group": "P-1", "property": "lattice thermal conductivity", "of": {"temperature_K": 600}, "method": {"name": "the phonons' Boltzmann equation with three-phonon, four-phonon and isotope scattering but none by spins, and wave-like tunnelling between branches, on forces from r²SCAN+U", "program": "The DFT code, phono3py 4.13 and FourPhonon 1.3, with our own scripts for the force constants", "known_error": "In our test of r²SCAN near 300 K on 7 crystals with such strongly damped phonons, it was typically a factor of 1.4 from the measured value, and mostly too low. None of those was a metal or a magnet, or held hydrogen."}, "notes": ["The conductivity is a mean over directions, for the perfect lattice as it is at 0 K, whether or not that survives to this temperature.", "The force constants were fitted to the forces in 70 randomly displaced supercells, with Born charges found by perturbation theory with PBEsol+U, on the crystal as relaxed in that, with a U of 6.2 eV on Ni.", "The forces are those of the antiferromagnetic state that was calculated, at 0 K. Heat that the spins carry is left out, and so is their scattering of phonons. That scattering would lower the lattice's part, above all where the spins are disordered. In our test at 300 K, MnF₂, MnO and MnTe, and NiO and Fe₂O₃ with a U, came out at 0.7 to 1.4 times their measured conductivities, but Cr₂O₃ at 3.4 times.", "The strongest bonds set the cubic forces' share, which says little of a loosely held atom.", "The carriers' medians are weighted by the heat that each mode carries, and that of the free path needn't be the product of the other two. These medians follow whichever modes still carry the heat, so more scattering can raise them.", "Branches are counted from the lowest at each wavevector.", "The phonons' mesh has 245 wavevectors, and a listed mode's share of the heat is that of all its equivalent wavevectors together. The modes nearest Γ also stand for the longer waves that the mesh misses, so their shares, and those of the lowest frequencies, depend on the mesh. The four-phonon rates are sampled at random, so the lifetime and share of a mode that is scattered mostly that way can be far off.", "Tunnelling between branches is in the conductivity, and is left out of the shares of the heat and of the medians.", "An element's sites are numbered in the order in which the structure lists them.", "The heat capacity and the diffusivity too are the vibrations' alone.", "Wavevectors q are in the reciprocal axes of the conventional cell.", "The remaining notes are on the crystal's structure and ground state.", "In our tests on oxides of divalent Mn or Ni, the gap in r²SCAN with a U was mostly too narrow, by up to 1.8 eV.", "r²SCAN+U can choose the wrong magnetic order, or give one to a crystal that really has none."], "caution": "Some of these results are doubtful; see the notes after them.", "structure": {"cell": {"a": 6.451, "b": 7.652, "c": 7.696, "alpha": 68.07, "beta": 74.02, "gamma": 81.64}, "sites": [["Ni", "1a", 0, 0, 0], ["Ni", "2i", 0.1314, 0.6913, 0.4173], ["Ni", "2i", 0.3232, 0.8748, 0.6474], ["Se", "2i", 0.206, 0.1652, 0.23], ["Se", "2i", 0.3401, 0.3058, 0.6888], ["Br", "2i", 0.2014, 0.6649, 0.0228], ["O", "2i", 0.0413, 0.7991, 0.63], ["O", "2i", 0.1633, 0.4049, 0.5438], ["O", "2i", 0.1598, 0.9596, 0.2097], ["O", "2i", 0.2657, 0.0775, 0.7826], ["O", "2i", 0.3595, 0.0934, 0.3934], ["O", "2i", 0.4223, 0.7006, 0.4773]], "relaxed_in": "r²SCAN+U (U = 2.4 eV on Ni)", "starting_structure": "a measured one from the Crystallography Open Database"}, "values": {"conductivity_W_per_m_K": 1.3, "conductivity_by_axis_W_per_m_K": {"a": 1.8, "b": 1.3, "c": 0.95}, "principal_conductivities_W_per_m_K": [0.91, 1.3, 1.8], "isotopically_pure_conductivity_W_per_m_K": 1.3, "conductivity_in_100_nm_grains_W_per_m_K": 1.1, "conductivity_by_axis_within_one_100_nm_grain_W_per_m_K": {"a": 1.5, "b": 1.1, "c": 0.86}, "frequency_below_which_heat_is_carried_in_100_nm_grains_cm-1": {"50%": 46, "90%": 223}, "percent_of_heat_by_the_lowest_three_branches_in_100_nm_grains": 67, "lattice_thermal_diffusivity_mm2_per_s": 0.51, "isochoric_heat_capacity_MJ_per_m3_K": 2.61, "heat_carriers": {"median_free_path_nm": 17, "median_speed_km_per_s": 2.4, "median_lifetime_ps": 6.8, "percent_of_heat_capacity_that_carries_half_the_heat": 0.36}, "frequency_below_which_heat_is_carried_cm-1": {"50%": 42, "90%": 190}, "percent_of_heat_by_frequency_cm-1": {"0 to 50": 67, "50 to 100": 13, "100 to 150": 7, "150 to 200": 3, "200 to 250": 3, "250 to 300": 2, "over 300": 4}, "percent_of_heat_by_branch": {"1": 19, "2": 34, "3": 20, "4": 1, "5": 1, "6": 1, "7 to 69": 24}, "modes_that_carry_the_most_heat": [{"branch": 2, "at": "q = (1/7, 0, 0)", "equivalent_wavevectors": 2, "frequency_cm-1": 21, "speed_km_per_s": 2.7, "lifetime_ps": 38, "percent_of_heat": 5.5}, {"branch": 2, "at": "q = (0, 1/7, 0)", "equivalent_wavevectors": 2, "frequency_cm-1": 18, "speed_km_per_s": 2.7, "lifetime_ps": 41, "percent_of_heat": 4.9}, {"branch": 3, "at": "q = (0, 1/7, 0)", "equivalent_wavevectors": 2, "frequency_cm-1": 31, "speed_km_per_s": 4.4, "lifetime_ps": 14, "percent_of_heat": 4.4}, {"branch": 3, "at": "q = (1/7, 0, 0)", "equivalent_wavevectors": 2, "frequency_cm-1": 43, "speed_km_per_s": 4.8, "lifetime_ps": 8.0, "percent_of_heat": 3.6}, {"branch": 1, "at": "q = (0, 1/7, 0)", "equivalent_wavevectors": 2, "frequency_cm-1": 14, "speed_km_per_s": 2.0, "lifetime_ps": 50, "percent_of_heat": 3.1}, {"branch": 3, "at": "q = (1/7, −1/7, 0)", "equivalent_wavevectors": 2, "frequency_cm-1": 49, "speed_km_per_s": 3.8, "lifetime_ps": 9.0, "percent_of_heat": 2.1}, {"branch": 3, "at": "q = (1/7, 1/7, 0)", "equivalent_wavevectors": 2, "frequency_cm-1": 49, "speed_km_per_s": 4.2, "lifetime_ps": 6.8, "percent_of_heat": 2.0}, {"branch": 3, "at": "q = (0, 1/7, 1/5)", "equivalent_wavevectors": 2, "frequency_cm-1": 37, "speed_km_per_s": 3.5, "lifetime_ps": 7.0, "percent_of_heat": 1.9}], "heat_capacity_weighted_anharmonic_linewidth_percent_of_frequency": 5.9, "cubic_forces_at_classical_thermal_displacements_percent_of_harmonic": 21, "four_phonon_percent_of_heat_carrying_phonons_scattering": 21, "tunnelling_percent_of_conductivity": 33}, "ground_state": {"method": "r²SCAN+U", "program": "dft", "energy_above_hull_meV_per_atom": 0, "magnetic_order": "antiferromagnetic"}, "notes_on_the_results": {"notes": ["Those differ slightly, which adds to the error of any difference between the runs, and can by itself fail a check.", "The direction of the lowest principal value lies 10° from the normal to a and b.", "The conductivity would be 22% higher without four-phonon scattering, and unchanged in the relaxation-time approximation.", "Our own correction for the longest sound waves, which phono3py's mesh samples poorly, gives 13% of the conductivity.", "The grains' walls are taken to scatter every phonon. The conductivity in grains includes 0.44 W/(m K) of tunnelling, which was calculated again with the walls' scattering added to the modes' widths. The values by axis within one grain include tunnelling.", "Tunnelling isn't calculated again for the mean values without four-phonon scattering and with one isotope of each element, but is held at 0.44 W/(m K).", "By the fitted force constants, the lowest optical mode at Γ is 71 cm⁻¹, moving the atoms mostly along a, with 92% of its kinetic energy on Br; and the lowest mode of the waves that double the cell, at q = (0, 0, 1/2), is 33 cm⁻¹, with 33% of its kinetic energy on Se (19% on Se1 and 14% on Se2), 23% on Ni (13% on Ni3 and 10% on Ni2), 23% on Br and 21% on O. Under 40 cm⁻¹ the fit can be off by tens of cm⁻¹, and can hide a weak instability. A mode can be low because its atoms are heavy, so these shares needn't show which atom is held most loosely.", "At 600 K its phonons are strongly damped. Heat then also shifts their frequencies, which is left out, and can change the value by a third or more.", "A separate calculation of its harmonic spectrum, by frozen waves, found no imaginary mode at its own wavevectors."]}, "run_times": {"this_property": ["Drawing of randomly displaced supercells: 6 s on 4 vCPUs (AMD EPYC).", "r²SCAN+U single point, 74 runs (spin-polarised): from 34 s (138 atoms, 2 k-points) to 12 min (230 atoms, 4 k-points) on 16 vCPUs, summing to 2.9 h.", "PBEsol+U single point, 3 runs (46 atoms, spin-polarised): from 8 s (18 k-points) to 29 s (72 k-points) on 16 vCPUs, summing to 61 s.", "PBEsol+U search for the lowest filling of the orbitals (46 atoms, 6 k-points, spin-polarised, light settings): 3.0 min on 16 vCPUs (Intel Xeon).", "PBEsol+U single point, 2 runs (46 atoms, 18 k-points, spin-polarised): 88 s to 5.5 min each on 16 vCPUs (AMD EPYC).", "PBEsol+U relaxation (46 atoms, 18 k-points, spin-polarised, 6 steps): 20 s on 16 vCPUs (AMD EPYC).", "PBEsol+U single point with band energies, 3 runs (46 atoms, 72 k-points, spin-polarised): from 47 s (bands at 15 k-points) to 88 s (bands at 77 k-points) on 16 vCPUs, summing to 3.6 min.", "PBEsol+U DFPT permittivity and Born charges with their ground state (46 atoms, 18 k-points, further k-points of its own for the field's response, spin-polarised): 2.1 min on 16 vCPUs (AMD EPYC).", "phono3py and FourPhonon, phonon Boltzmann transport with three-phonon scattering and randomly sampled four-phonon processes, after a fit of force constants to given forces (23 atoms, 245 three-phonon q-points): 25 min on 16 vCPUs (Intel Xeon).", "Together these used 58 vCPU-hours."]}}